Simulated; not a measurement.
{"material": "AlN with Zn on 16.7% of the cation sites and Zr on 16.7% of the cation sites, stress-free", "series": ["AlN with 8 X on cation sites and 8 Zr on cation sites, in a cell of 48 formula units, stress-free: the element X changes", "AlN with 8 Zn on cation sites and 8 X on cation sites, in a cell of 48 formula units, stress-free: the element X changes", "AlN with n Zn on cation sites and n Zr on cation sites, in a cell of 48 formula units, stress-free: the number n changes"], "method": "Plane-wave PAW DFT in our DFT code, with static nuclei, in a neutral periodic cell of 48 formula units, Al32Zn8Zr8N48. Structures were searched with the learned potential PET-MAD, which also proposed the steps, and relaxed on r²SCAN+rVV10's forces at the k-point (¼, ¼, ¼). Values in r²SCAN, PBEsol and LDA are each relaxed again in that functional, on its own lattice, and HSE06's are single points on the r²SCAN+rVV10 structures. Energies, gaps and charges are taken on four k-points that include Γ, after a search for lower electronic states, which also tries spin in the main method, and in the others if the gap is narrow. A gap is between the last filled and the first empty level there, a defect's included. The smooth cutoff is centred at 570 eV, or 510 eV in HSE06. The cell's size and c/a are free, and it keeps its hexagonal shape. The cations are in one fixed quasi-random arrangement. VASP 6.6.1 repeated the r²SCAN+rVV10 points at (¼, ¼, ¼) and 600 eV. Coordinations are Hoppe's effective ones, with their weighted bond lengths. The dopants' and vacancies' sites aren't searched again in the reversed state, so it can differ in energy. Uniform reversal is a climbing elastic band on which the columns of atoms along c are held in step. The atoms are otherwise free. A barrier is its top over the starting state. That top wasn't tested for a second unstable direction, so a lower way may lie beside it. The polarisation is half the charge that a reversal moves along c, by Berry phases. Those phases, and the images' and the reversed state's energies, are at (¼, ¼, ¼). The steepest slope is the field along c at which the band's own path would run downhill throughout. Nothing is relaxed in a field, so it only estimates the intrinsic coercive field. Real films switch by nuclei and moving walls, at lower fields. The free path holds no atoms, and its barrier depends on the cell's size. It was searched with PET-MAD, on which its way between the saddles rests. The other methods have only the saddle that is highest in the main one.", "known_errors": ["The checks against measurements give mean differences, for r²SCAN+rVV10 unless another method is named. Our marks were set beforehand. A value's is in brackets, and changes between compositions or stresses have to be within 50% of their size, with 80% going the right way.", "The polarisation, against the remanent one of AlScN, AlBN, AlYN, AlGdN, GaScN and ZnMgO films: 7% off on 15 values (mark 10%); the changes are 37% off; 6 of 6 go the right way. This met our marks.", "The steepest slope of a uniform reversal's energy against its polarisation, in stress-free cells, against alloy films' coercive fields: 4.0 times as large on 9 values (mark 50%). This missed our marks. In clamped AlScN it's 6 times. Films switch by nuclei and moving walls.", "That slope's relative changes, against those of coercive fields: the changes are 39% off; 12 of 14 go the right way. This met our marks.", "Barriers have no measured values. Other dopants weren't checked, nor the effects of vacancies.", "VASP's r²SCAN+rVV10 differs by 1% on 6 barriers (of 228 meV per formula unit on average).", "In undoped crystals, on 24 barriers (of 409 meV per formula unit on average), the differences from the RPA are 3% for r²SCAN+rVV10, 4% for r²SCAN, 8% for PBEsol, 4% for LDA and 2% for HSE06.", "The free path is searched twice, the second time harder, and the lower sound one is kept. ", "Our DFT code warns that the Berry phases' mesh is coarse, but 2×2×4 k-points changed 7 polarisations by 0.2% at most.", "Another quasi-random arrangement of the dopants changed 12 uniform barriers by 4% on average, and 19 meV per formula unit at most."], "starting_state": {"r²SCAN+rVV10": {"a_A": 3.221, "c_A": 5.06, "c_over_a": 1.571, "mean_u": 0.3875, "least_and_most_buckling_of_a_column_A": [0.34, 0.67], "volume_per_cation_site_A3": 22.73, "by_element": {"Al": {"coordination": 3.9, "bond_A": 1.899, "bader_charge_e": 2.5}, "Zn": {"coordination": 3.9, "bond_A": 2.037, "bader_charge_e": 1.09}, "Zr": {"coordination": 4.0, "bond_A": 2.064, "bader_charge_e": 2.29}, "N": {"coordination": 3.8, "bond_A": 1.938, "bader_charge_e": -2.23}}}, "gap_eV": {"r²SCAN+rVV10": 2.16, "HSE06": 2.98}}, "uniform_reversal": {"by the layered hexagonal structure": {"motion": "Each buckled layer flattens, and buckles the other way.", "barrier_meV_per_formula_unit": {"r²SCAN+rVV10": 168.9, "r²SCAN": 178.3, "PBEsol": 134.8, "LDA": 134.3, "HSE06": 163.3, "r²SCAN+rVV10 in VASP": 168.5}, "polarisation_uC_per_cm2": {"r²SCAN+rVV10": 119.0, "r²SCAN": 119.0, "PBEsol": 117.9, "LDA": 119.3}, "steepest_slope_as_a_field_there_and_back_MV_per_cm": {"r²SCAN+rVV10": [21.0, 20.5], "r²SCAN": [21.9, 21.5], "PBEsol": [17.4, 17.1], "LDA": [17.7, 17.4]}, "reversed_state's_energy_meV_per_formula_unit": {"r²SCAN+rVV10": -8.1, "r²SCAN": -7.8, "PBEsol": -7.9, "LDA": -8.4}, "r²SCAN+rVV10": {"anions'_mean_travel_against_the_cations_A": 1.138, "effective_charge_of_an_anion_over_that_travel_e": -2.97, "images": {"charge_switched_uC_per_cm2": [0.0, 7.7, 18.2, 32.4, 51.8, 78.6, 109.4, 153.6, 183.9, 204.7, 219.4, 230.0, 238.0], "energy_meV_per_formula_unit": [0.0, 10.3, 39.1, 80.7, 124.9, 159.0, 168.9, 155.5, 119.1, 73.6, 31.8, 2.8, -8.1], "largest_force_left_eV_per_A": 0.04}}, "top": {"r²SCAN+rVV10": {"a_A": 3.386, "c_A": 4.372, "c_over_a": 1.291, "mean_u": 0.4919, "least_and_most_buckling_of_a_column_A": [0.0, 0.05], "volume_per_cation_site_A3": 21.71, "by_element": {"Al": {"coordination": 4.3, "bond_A": 1.951, "bader_charge_e": 2.51}, "Zn": {"coordination": 4.4, "bond_A": 2.078, "bader_charge_e": 1.13}, "Zr": {"coordination": 4.7, "bond_A": 2.099, "bader_charge_e": 2.31}, "N": {"coordination": 4.3, "bond_A": 1.99, "bader_charge_e": -2.25}}}, "gap_eV": {"r²SCAN+rVV10": 0.84, "HSE06": 1.63}}}}, "lowest_free_path_found": {"search": "PET-MAD relaxed 10 paths, towards 1 reversed state. The one that was kept, by its r²SCAN+rVV10 top, began as the route by the layered hexagonal structure, taken by single columns. It has 18 high summits in PET-MAD, of which r²SCAN+rVV10 refined 1.", "barrier_meV_per_formula_unit": {"r²SCAN+rVV10": 71.4, "r²SCAN": 69.8, "PBEsol": 66.6, "LDA": 67.9, "HSE06": 68.8, "r²SCAN+rVV10 in VASP": 71.7}, "r²SCAN+rVV10": {"barrier_eV_per_cell": 3.43, "barrier_over_the_lowest_uniform_one": 0.42, "columns_at_the_top": {"under a fifth of the way": 11, "on their way": 1, "over four fifths of the way": 12}}, "top": {"r²SCAN+rVV10": {"a_A": 3.243, "c_A": 5.03, "c_over_a": 1.551, "mean_u": 0.4973, "least_and_most_buckling_of_a_column_A": [-0.63, 0.62], "volume_per_cation_site_A3": 22.9, "by_element": {"Al": {"coordination": 3.9, "bond_A": 1.896, "bader_charge_e": 2.5}, "Zn": {"coordination": 3.9, "bond_A": 2.03, "bader_charge_e": 1.08}, "Zr": {"coordination": 4.0, "bond_A": 2.073, "bader_charge_e": 2.31}, "N": {"coordination": 3.8, "bond_A": 1.935, "bader_charge_e": -2.23}}}, "gap_eV": {"r²SCAN+rVV10": 1.97, "HSE06": 2.75}}}, "changes": {"from": "AlN, stress-free", "the barrier to uniform reversal by the layered hexagonal structure, in meV per formula unit": {"r²SCAN+rVV10": -57.3, "r²SCAN": -56.5, "PBEsol": -59.7, "LDA": -59.8, "HSE06": -60.3, "methods_agree_on_the_sign": "yes"}, "the barrier on the lowest free path found, in meV per formula unit": {"r²SCAN+rVV10": -23.6, "r²SCAN": -21.6, "PBEsol": -25.9, "LDA": -28.1, "HSE06": -23.2, "methods_agree_on_the_sign": "yes"}, "the polarisation that reverses by the layered hexagonal structure, in μC/cm²": {"r²SCAN+rVV10": -16.0, "r²SCAN": -15.7, "PBEsol": -15.9, "LDA": -16.7, "methods_agree_on_the_sign": "yes"}}, "r²SCAN+rVV10_structure_at_the_top_by_the_layered_hexagonal_structure": {"cell_A": [[10.159, 0.0, 0.0], [0.0, 11.73, 0.0], [0.0, 0.0, 8.744]], "fractional_positions": {"Al": "0.9939 0.0098 0.9736; 0.1620 0.2447 0.9766; 0.9977 0.1641 0.2271; 0.9890 0.0057 0.4751; 0.1611 0.2461 0.4732; 0.9988 0.1675 0.7215; 0.1631 0.4071 0.7218; 0.9974 0.6733 0.2313; 0.1656 0.9347 0.2289; 0.9954 0.4989 0.4813; 0.9886 0.6696 0.7177; 0.1627 0.9352 0.7193; 0.3290 0.1663 0.2304; 0.5034 0.4061 0.2231; 0.5043 0.2443 0.4782; 0.3380 0.4938 0.9658; 0.5066 0.7528 0.9471; 0.4994 0.9249 0.2253; 0.5115 0.7551 0.4975; 0.5013 0.9216 0.7230; 0.8318 0.2411 0.9604; 0.6669 0.1573 0.2313; 0.6693 0.9946 0.4733; 0.8307 0.2421 0.4883; 0.6691 0.1571 0.7158; 0.8314 0.4110 0.7210; 0.6629 0.4994 0.9515; 0.8350 0.9246 0.2171; 0.6681 0.5000 0.4964; 0.8319 0.7587 0.4801; 0.6749 0.6690 0.7262; 0.8321 0.9215 0.7325", "Zn": "0.1663 0.4084 0.2290; 0.3368 0.0019 0.9728; 0.3423 0.0090 0.4764; 0.3266 0.1608 0.7183; 0.5057 0.4090 0.7250; 0.3389 0.6654 0.7233; 0.6647 0.9941 0.9754; 0.8298 0.7598 0.9683", "Zr": "0.0034 0.4977 0.9698; 0.1665 0.7640 0.9634; 0.1660 0.7600 0.4812; 0.4990 0.2444 0.9623; 0.3434 0.6653 0.2157; 0.3371 0.4881 0.4864; 0.8275 0.4067 0.2310; 0.6741 0.6706 0.2176", "N": "0.9982 0.0053 0.2208; 0.1564 0.2415 0.2215; 0.9939 0.1677 0.4729; 0.1505 0.4122 0.4847; 0.9956 0.0061 0.7189; 0.1546 0.2496 0.7191; 0.9957 0.1711 0.9671; 0.1767 0.4102 0.9571; 0.9953 0.5111 0.2258; 0.1605 0.7579 0.2200; 0.9916 0.6619 0.4735; 0.1497 0.9284 0.4679; 0.9943 0.5015 0.7179; 0.1497 0.7607 0.7193; 0.9967 0.6698 0.9673; 0.1533 0.9326 0.9707; 0.3335 0.0010 0.2284; 0.5083 0.2446 0.2233; 0.3324 0.1886 0.4526; 0.5179 0.4096 0.4588; 0.3324 0.9896 0.7131; 0.5093 0.2399 0.7117; 0.3210 0.1711 0.9885; 0.5031 0.4237 0.9797; 0.3421 0.4898 0.2150; 0.5071 0.7623 0.2157; 0.3488 0.6699 0.4668; 0.5115 0.9094 0.4711; 0.3271 0.4918 0.7252; 0.5137 0.7520 0.7205; 0.3437 0.6623 0.9711; 0.4992 0.9077 0.9672; 0.6673 0.9981 0.2367; 0.8309 0.2347 0.2209; 0.6700 0.1637 0.4717; 0.8317 0.4130 0.4795; 0.6689 0.9977 0.7041; 0.8318 0.2483 0.7182; 0.6769 0.1630 0.9661; 0.8230 0.4075 0.9638; 0.6578 0.4946 0.2175; 0.8460 0.7608 0.2366; 0.6692 0.6633 0.4752; 0.8360 0.9187 0.4693; 0.6782 0.5041 0.7212; 0.8328 0.7543 0.7057; 0.6636 0.6611 0.9622; 0.8420 0.9239 0.9707"}}, "run_times": ["one route's r²SCAN+rVV10 relaxations and elastic bands in our DFT code, with starts and steps from PET-MAD (96 atoms): 578 s on 8 vCPUs (AMD EPYC).", "a search for paths with PET-MAD, and its r²SCAN+rVV10 saddles in our DFT code, 2 runs (96 atoms): 2,453 to 5,977 s each on 16 vCPUs (AMD EPYC, Intel Xeon).", "r²SCAN+rVV10 single points in our DFT code, with a search for lower electronic states and Bader charges (96 atoms): 1,106 s on 8 vCPUs (AMD EPYC).", "the phases, bands and saddle relaxed again in r²SCAN, in our DFT code, with steps from PET-MAD (96 atoms): 385 s on 8 vCPUs (AMD EPYC).", "r²SCAN single points in our DFT code, with a search for lower electronic states (96 atoms): 230 s on 8 vCPUs (AMD EPYC).", "the phases, bands and saddle relaxed again in PBEsol, in our DFT code, with steps from PET-MAD (96 atoms): 1,247 s on 8 vCPUs (Intel Xeon).", "PBEsol single points in our DFT code, with a search for lower electronic states (96 atoms): 1,069 s on 8 vCPUs (Intel Xeon).", "the phases, bands and saddle relaxed again in LDA, in our DFT code, with steps from PET-MAD (96 atoms): 560 s on 8 vCPUs (Intel Xeon).", "LDA single points in our DFT code, with a search for lower electronic states (96 atoms): 266 s on 8 vCPUs (AMD EPYC).", "HSE06 single points in our DFT code, with a search for lower electronic states (96 atoms): 2,021 s on 16 vCPUs (AMD EPYC).", "r²SCAN+rVV10 single points in our DFT code, with a search for lower electronic states and Berry phases (96 atoms): 211 s on 16 vCPUs (AMD EPYC).", "r²SCAN single points in our DFT code, with a search for lower electronic states and Berry phases (96 atoms): 341 s on 8 vCPUs (AMD EPYC).", "PBEsol single points in our DFT code, with a search for lower electronic states and Berry phases (96 atoms): 458 s on 8 vCPUs (Intel Xeon).", "LDA single points in our DFT code, with a search for lower electronic states and Berry phases (96 atoms): 77 s on 8 vCPUs (AMD EPYC)."]}